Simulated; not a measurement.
{"formula": "La4Ag3Sn", "space_group": "I4/mmm", "property": "magnetic moments under pressure", "method": {"name": "r²SCAN, from cells of slightly less and more volume with the shape and atoms relaxed, at 0 K", "program": "dft", "known_error": "In our tests of r²SCAN on three strongly magnetic metals, the net moment's fall with pressure was within 12% of the measured one in two of them, but three times too small in YFe₂, and in 29 crystals whose d ln m/d ln V was 1 or more, another meta-GGA found no magnetic order in half, and typically differed by a factor of two in the rest."}, "notes": ["The values leave out spin–orbit coupling."], "caution": "The crystal's structure or ground state is in some doubt; see the notes after the results.", "structure": {"cell": {"a": 5.448, "c": 15.479}, "sites": [["La", "8g", 0, 0.5, 0.127], ["Ag", "2a", 0, 0, 0], ["Ag", "4e", 0, 0, 0.2455], ["Sn", "2b", 0, 0, 0.5]], "relaxed_in": "r²SCAN", "starting_structure": "a calculated one from the Alexandria database"}, "values": {"log_moment_slope_with_log_volume": -1.89, "hydrostatic_bulk_modulus_GPa": 54.3}, "ground_state": {"method": "r²SCAN", "program": "dft", "energy_above_hull_meV_per_atom": 47, "magnetic_order": "ferromagnetic", "kind_of_order_is_decided_in_this_method": false}, "notes_on_the_results": {"notes": ["With 2% less and more volume (steps of 0.02 in ln V), and the shape and atoms relaxed, in the same magnetic order, the pressure changes by +1.13 and −1.04 GPa, which is a bulk modulus of 54.3 GPa. Each 1% of volume changes a by 0.33% and c by 0.34%.", "The integral of the spin density's size, which is 0.12 μB per atom, changes by +3.90% when squeezed and by −3.64% when stretched, so d ln m/d ln V is −1.89. The net moment changes by +0.038 and −0.034 μB per formula unit.", "The remaining notes are on the crystal's structure and ground state.", "The magnetic order is undecided, since a rougher run with opposed spins, which are slight within the atomic spheres, ended near or below parallel spins and wasn't followed up. DFT often gives a metal weak moments that the real one lacks, so this one's may not be real."]}, "run_times": {"this_property": ["r²SCAN relaxation in a fixed cell, 5 runs (8 atoms, 392 k-points, spin-polarised): from 18 s (1 step) to 33 s (3 steps) on 16 vCPUs (AMD EPYC), summing to 2.2 min."]}}